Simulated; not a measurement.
{"formula": "HgIn4P4S", "space_group": "R3m", "property": "lattice thermal conductivity", "of": {"temperature_K": 300}, "method": {"name": "the phonons' Boltzmann equation with three-phonon, four-phonon and isotope scattering, and wave-like tunnelling between branches, on forces from r²SCAN+rVV10", "program": "The DFT code, phono3py 4.13 and FourPhonon 1.3, with our own scripts for the force constants", "known_error": "In our test of r²SCAN near 300 K on 44 crystals that are bonded in three dimensions, it lay typically 13% above single crystals' measured values and 50% above polycrystals', and one in ten was off by a factor of 2."}, "notes": ["The crystal is taken as perfectly ordered, and any mixing of its elements on one kind of site, as in a solid solution, would usually lower the conductivity, and greatly if their masses differ widely.", "The conductivity is a mean over directions, for the perfect lattice as it is at 0 K, whether or not that survives to this temperature.", "The force constants were fitted to the forces in 142 randomly displaced supercells, with Born charges found by perturbation theory with r²SCAN.", "The strongest bonds set the cubic forces' share, which says little of a loosely held atom.", "The carriers' medians are weighted by the heat that each mode carries, and that of the free path needn't be the product of the other two. These medians follow whichever modes still carry the heat, so more scattering can raise them.", "The carriers' speed along a direction is only its part that way, and the figures that name no direction are of the mean.", "Branches are counted from the lowest at each wavevector.", "The phonons' mesh has 867 wavevectors, and a listed mode's share of the heat is that of all its equivalent wavevectors together. The modes nearest Γ also stand for the longer waves that the mesh misses, so their shares, and those of the lowest frequencies, depend on the mesh. The four-phonon rates are sampled at random, so the lifetime and share of a mode that is scattered mostly that way can be far off.", "Tunnelling between branches is in the conductivity, and is left out of the shares of the heat and of the medians.", "The grains' walls are taken to scatter every phonon. The values by axis within one grain have the bulk crystal's tunnelling.", "Wavevectors q are in the reciprocal axes of the conventional cell.", "The values leave out spin–orbit coupling.", "The remaining notes are on the crystal's structure and ground state.", "Without spin–orbit coupling, a narrow gap in r²SCAN+rVV10 of a compound of Sb, Te, Hg or Tl can be too wide as well as too narrow."], "values": {"conductivity_W_per_m_K": 4.7, "conductivity_by_axis_W_per_m_K": {"a": 6.4, "b": 6.4, "c": 1.4}, "isotopically_pure_conductivity_W_per_m_K": 4.7, "conductivity_in_100_nm_grains_W_per_m_K": 3.5, "conductivity_by_axis_within_one_100_nm_grain_W_per_m_K": {"a": 4.8, "b": 4.8, "c": 0.93}, "frequency_below_which_heat_is_carried_in_100_nm_grains_cm-1": {"50%": 69, "90%": 137}, "percent_of_heat_by_the_lowest_three_branches_in_100_nm_grains": 7, "lattice_thermal_diffusivity_mm2_per_s": 3.2, "isochoric_heat_capacity_MJ_per_m3_K": 1.48, "heat_carriers": {"median_free_path_nm": 27, "median_speed_km_per_s": 1.8, "median_lifetime_ps": 16, "percent_of_heat_capacity_that_carries_half_the_heat": 5.1}, "heat_carriers_along_the_best_direction": {"median_speed_km_per_s": 1.4, "median_lifetime_ps": 16, "percent_of_heat_capacity_that_carries_half_the_heat": 3.3}, "heat_carriers_along_the_worst_direction": {"median_speed_km_per_s": 1.5, "median_lifetime_ps": 14, "percent_of_heat_capacity_that_carries_half_the_heat": 0.36}, "frequency_below_which_heat_is_carried_cm-1": {"50%": 67, "90%": 131}, "percent_of_heat_by_frequency_cm-1": {"0 to 20": 4, "20 to 40": 9, "40 to 60": 24, "60 to 80": 33, "80 to 100": 11, "100 to 120": 5, "120 to 140": 6, "140 to 160": 5, "over 160": 2}, "percent_of_heat_by_branch": {"1": 3, "2": 4, "3": 3, "4": 10, "5": 8, "6": 6, "7 to 30": 66}, "modes_that_carry_the_most_heat": [{"branch": 8, "at": "q = (1/17, 1/17, 1)", "equivalent_wavevectors": 12, "frequency_cm-1": 54, "speed_km_per_s": 4.1, "lifetime_ps": 25, "percent_of_heat": 2.6}, {"branch": 1, "at": "q = (1/17, 0, 0)", "equivalent_wavevectors": 6, "frequency_cm-1": 12, "speed_km_per_s": 2.3, "lifetime_ps": 110, "percent_of_heat": 2.2}, {"branch": 8, "at": "q = (2/17, 0, 1)", "equivalent_wavevectors": 6, "frequency_cm-1": 56, "speed_km_per_s": 3.9, "lifetime_ps": 31, "percent_of_heat": 1.4}, {"branch": 2, "at": "q = (1/17, 0, 0)", "equivalent_wavevectors": 6, "frequency_cm-1": 13, "speed_km_per_s": 2.0, "lifetime_ps": 84, "percent_of_heat": 1.3}, {"branch": 4, "at": "q = (2/17, 1/17, 0)", "equivalent_wavevectors": 12, "frequency_cm-1": 41, "speed_km_per_s": 2.5, "lifetime_ps": 30, "percent_of_heat": 1.0}, {"branch": 6, "at": "q = (1/17, 1/17, 0)", "equivalent_wavevectors": 6, "frequency_cm-1": 47, "speed_km_per_s": 3.8, "lifetime_ps": 20, "percent_of_heat": 0.9}, {"branch": 11, "at": "q = (1/17, 1/17, 1)", "equivalent_wavevectors": 12, "frequency_cm-1": 65, "speed_km_per_s": 2.2, "lifetime_ps": 35, "percent_of_heat": 0.9}, {"branch": 7, "at": "q = (0, 0, 1)", "equivalent_wavevectors": 2, "frequency_cm-1": 32, "speed_km_per_s": 4.7, "lifetime_ps": 22, "percent_of_heat": 0.9}], "heat_capacity_weighted_anharmonic_linewidth_percent_of_frequency": 1.8, "cubic_forces_at_classical_thermal_displacements_percent_of_harmonic": 19, "four_phonon_percent_of_heat_carrying_phonons_scattering": 26, "tunnelling_percent_of_conductivity": 1}, "structure": {"cell": {"a": 4.158, "c": 51.099}, "sites": [["Hg", "3a", 0, 0, 0], ["In", "3a", 0, 0, 0.1974], ["In", "3a", 0, 0, 0.3976], ["In", "3a", 0, 0, 0.5969], ["In", "3a", 0, 0, 0.7975], ["P", "3a", 0, 0, 0.0481], ["P", "3a", 0, 0, 0.2474], ["P", "3a", 0, 0, 0.4477], ["P", "3a", 0, 0, 0.8475], ["S", "3a", 0, 0, 0.6455]], "relaxed_in": "r²SCAN+rVV10", "starting_structure": "a calculated one, made by putting other elements into a structure from the Materials Project or the Crystallography Open Database and relaxing it with the learned potential PET-OMat"}, "ground_state": {"method": "r²SCAN+rVV10", "program": "dft", "energy_above_hull_meV_per_atom": 26, "magnetic_order": "none"}, "notes_on_the_results": {"notes": ["The conductivity would be 47% higher without four-phonon scattering, and 2% lower in the relaxation-time approximation.", "Our own correction for the longest sound waves, which phono3py's mesh samples poorly, gives 3% of the conductivity.", "By the fitted force constants, the lowest optical mode at Γ is 22 cm⁻¹, moving the atoms mostly perpendicular to c, with 69% of its kinetic energy on Hg and 22% on In; and the lowest mode of the waves that double the cell, at q = (0, 0, 3/2), is 17 cm⁻¹, moving the atoms mostly perpendicular to c, with 81% of its kinetic energy on Hg. Under 40 cm⁻¹ the fit can be off by tens of cm⁻¹, and can hide a weak instability.", "A separate calculation of its harmonic spectrum, by frozen waves, found no imaginary mode at its own wavevectors."]}, "run_times": {"this_property": ["Drawing of randomly displaced supercells: 1 s on 4 vCPUs (AMD EPYC).", "r²SCAN+rVV10 single point, 142 runs: from 6 s (30 atoms, 8 k-points) to 36 s (50 atoms, 24 k-points) on 16 vCPUs (AMD EPYC), summing to 25 min.", "r²SCAN+rVV10 single point, 4 runs (40 atoms, 4 k-points): 15 to 17 s each on 4 vCPUs (AMD EPYC), summing to 65 s.", "r²SCAN DFPT permittivity and Born charges with their ground state (10 atoms, 196 k-points, further k-points of its own for the field's response): 1.8 min on 16 vCPUs (AMD EPYC).", "phono3py and FourPhonon, phonon Boltzmann transport with three-phonon scattering and randomly sampled four-phonon processes, after a fit of force constants to given forces (10 atoms, 867 three-phonon q-points): 2.6 min on 16 vCPUs (Intel Xeon).", "Together these used 8.0 vCPU-hours."]}}